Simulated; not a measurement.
{"material": "Al0.67Sc0.33N with La on 2.08% of the cation sites, stress-free", "wanted": "its permittivity, stiffness and piezoelectric constants", "series": ["Wurtzites with 1 La on cation sites, in a cell of 48 formula units, stress-free: the host changes", "Al0.67Sc0.33N with 1 X on cation sites, in a cell of 48 formula units, stress-free: the element X changes", "Al0.67Sc0.33N with n La on cation sites, in a cell of 48 formula units, stress-free: the number n changes"], "method": "Plane-wave PAW DFT in our DFT code, at 0 K, in a neutral periodic cell of 48 formula units, Al31Sc16LaN48, with a smooth cutoff centred at 570 eV (510 in HSE06). Structures were searched with the learned potential PET-MAD, and relaxed on the forces of r²SCAN+rVV10. The cations are in one fixed quasi-random arrangement. The cell's a and c are relaxed, and it keeps its hexagonal shape. Values in r²SCAN, PBEsol, LDA and HSE06 are each relaxed again in that functional, on its own lattice. Gaps are between the last filled and the first empty level on four k-points that include Γ, after a search for lower electronic states. Optical permittivities and Born charges are by perturbation theory, on k-points that our DFT code refines. The ions' harmonic response, the stiffness and the Berry phases are by finite differences on the k-point (¼, ¼, ¼), and in HSE06 on those four points.", "definitions": "Permittivities are relative and at fixed strain, stiffnesses are at fixed field, and piezoelectric constants are the proper ones. All are those of one domain, with no part from moving walls, hopping defects or a change of phase. Axis 3 is c, from a cation to the anion that it bonds along c, and the tensors are averaged about it. d33f = e33/C33 and e31f = e31 − e33·C13/C33 are a clamped film's, kt² = e33²/(e33² + ε₀·ε33·C33), and the sound speed is the longitudinal one at open circuit. The effective polar frequency is that at which one vibration with all the Born charges' strength would give the ions' part of the permittivity. The shifts are means along axis 3, for a field or a strain along it, and linearity is tested only there. Coordinations are Hoppe's effective ones.", "known_errors": ["Mean errors of r²SCAN+rVV10 against measurements at room temperature, with marks that were set beforehand: undoped wurtzites' stiffness, 5% on 15 values (mark 10%); undoped wurtzites' piezoelectric constants, 17% on 6 values (mark 20%); undoped wurtzites' static permittivity, 8% on 5 values (mark 15%); AlScN's stiffness, 5% on 14 values (mark 10%) and 8% on 6 changes with doping (mark 50%); AlScN's piezoelectric constants e, 10% on 11 values (mark 20%) and 22% on 2 changes with doping (mark 50%); AlScN's piezoelectric constants d, 13% on 7 values (mark 30%); d33 in wurtzite alloys other than AlScN, 57% on 4 values (mark 30%), which misses; their gain in d33, 37% on 6 changes with doping (mark 50%); AlN alloys' coupling, 36% on 7 values (mark 30%) and 65% on 2 changes with doping (mark 50%), which misses; AlN alloys' sound speed, 6% on 5 values (mark 7%) and 20% on 3 changes with doping (mark 50%); AlN alloys' static permittivity, 19% on 8 values (mark 20%); wurtzites' optical permittivity, 12% on 11 values (mark 10%) and 37% on 5 changes with doping (mark 50%), which misses.", "For AlN and its alloys alone, the sizes were off by these amounts: static permittivity −35 to +15% (9 values); constants e −13 to +24% (14 values); constants d −22 to +28% (9 values); coupling −4 to +94% (7 values); stiffness −16 to +14% (19 values); optical permittivity −6 to −3% (3 values).", "Most alloys' measured values are films' or resonators', and laboratories differ by up to about half, so that error may not all be the method's. Strained films, GaN's piezoelectric constants and hosts other than AlN, GaN and ZnO weren't checked against measurements.", "Against denser k-meshes, in three alloys, the semilocal permittivities, stiffnesses and e33 moved by 0.2% at most, and the shears' e by under 2%.", "In 8 polar cells VASP, along our DFT code's patterns of shifts, differed on average by 12.6% in the ions' part of ε33, 1.2% in e33 and 0.3% in C33.", "In 12 nitride alloys, the standard deviation between two or three quasi-random arrangements was 0 to 8% in e33, 1 to 12% in d33f and 0 to 5% in ε33."], "phases": {"wurtzite": {"static_permittivity_33": {"r²SCAN+rVV10": 13.59, "r²SCAN": 13.63, "PBEsol": 14.56, "LDA": 14.32, "HSE06": 13.4}, "static_permittivity_11": {"r²SCAN+rVV10": 9.91, "r²SCAN": 9.95, "PBEsol": 10.48, "LDA": 10.3, "HSE06": 9.67}, "optical_permittivity_33": {"r²SCAN+rVV10": 5.3, "r²SCAN": 5.28, "PBEsol": 5.82, "LDA": 5.77, "HSE06": 5.03}, "optical_permittivity_11": {"r²SCAN+rVV10": 5.11, "r²SCAN": 5.09, "PBEsol": 5.57, "LDA": 5.53, "HSE06": 4.85}, "e33_C_per_m2": {"r²SCAN+rVV10": 2.54, "r²SCAN": 2.47, "PBEsol": 2.68, "LDA": 2.8, "HSE06": 2.56}, "e31_C_per_m2": {"r²SCAN+rVV10": -0.7, "r²SCAN": -0.66, "PBEsol": -0.73, "LDA": -0.77, "HSE06": -0.68}, "e15_C_per_m2": {"r²SCAN+rVV10": -0.31, "r²SCAN": -0.3, "PBEsol": -0.31, "LDA": -0.33, "HSE06": -0.29}, "d33_pm_per_V": {"r²SCAN+rVV10": 22.4, "r²SCAN": 20.9, "PBEsol": 28.7, "LDA": 30.6, "HSE06": 22.7}, "d31_pm_per_V": {"r²SCAN+rVV10": -8.2, "r²SCAN": -7.6, "PBEsol": -10.5, "LDA": -11.2, "HSE06": -8.2}, "d15_pm_per_V": {"r²SCAN+rVV10": -3.2, "r²SCAN": -3.0, "PBEsol": -3.4, "LDA": -3.4, "HSE06": -3.0}, "d33f_pm_per_V": {"r²SCAN+rVV10": 12.07, "r²SCAN": 11.64, "PBEsol": 14.23, "LDA": 14.46, "HSE06": 12.3}, "e31f_C_per_m2": {"r²SCAN+rVV10": -2.29, "r²SCAN": -2.17, "PBEsol": -2.58, "LDA": -2.79, "HSE06": -2.3}, "thickness_coupling_kt2_percent": {"r²SCAN+rVV10": 20.3, "r²SCAN": 19.2, "PBEsol": 22.8, "LDA": 24.2, "HSE06": 21.0}, "C33_GPa": {"r²SCAN+rVV10": 211, "r²SCAN": 212, "PBEsol": 188, "LDA": 194, "HSE06": 208}, "C11_GPa": {"r²SCAN+rVV10": 298, "r²SCAN": 297, "PBEsol": 283, "LDA": 296, "HSE06": 301}, "C12_GPa": {"r²SCAN+rVV10": 147, "r²SCAN": 143, "PBEsol": 144, "LDA": 154, "HSE06": 145}, "C13_GPa": {"r²SCAN+rVV10": 132, "r²SCAN": 129, "PBEsol": 130, "LDA": 139, "HSE06": 132}, "C44_GPa": {"r²SCAN+rVV10": 97, "r²SCAN": 97, "PBEsol": 92, "LDA": 96, "HSE06": 99}, "sound_speed_along_c_km_per_s": {"r²SCAN+rVV10": 8.68, "r²SCAN": 8.67, "PBEsol": 8.34, "LDA": 8.42, "HSE06": 8.67}, "gap_eV": {"r²SCAN+rVV10": 3.58, "r²SCAN": 3.61, "PBEsol": 3.14, "LDA": 3.13, "HSE06": 4.46}, "lattice_constants_A": {"r²SCAN+rVV10": [3.279, 5.015], "r²SCAN": [3.281, 5.032], "PBEsol": [3.285, 4.994], "LDA": [3.262, 4.939], "HSE06": [3.28, 5.014]}, "what_explains_them_in_r²SCAN+rVV10": {"c_over_a": 1.529, "mean_u": 0.3959, "least_and_most_buckling_of_a_column_A": [0.28, 0.64], "volume_per_cation_site_A3": 23.34, "density_g_per_cm3": 3.508, "by_element": {"Al": {"coordination": 4.0, "bond_A": 1.912, "bader_charge_e": 2.49, "born_charge_11_33_e": [2.65, 2.76], "shift_against_N_pm_per_MV_per_cm": 0.28, "shift_against_N_pm_per_percent_of_strain": 1.05}, "Sc": {"coordination": 4.0, "bond_A": 2.079, "bader_charge_e": 1.88, "born_charge_11_33_e": [3.02, 3.28], "shift_against_N_pm_per_MV_per_cm": 0.47, "shift_against_N_pm_per_percent_of_strain": 2.29}, "La": {"coordination": 3.8, "bond_A": 2.311, "bader_charge_e": 1.77, "born_charge_11_33_e": [3.83, 3.58], "shift_against_N_pm_per_MV_per_cm": 0.28, "shift_against_N_pm_per_percent_of_strain": 1.27}, "N": {"coordination": 3.8, "bond_A": 1.954, "bader_charge_e": -2.27, "born_charge_11_33_e": [-2.79, -2.95]}}, "largest_shear_stress_that_the_held_shape_leaves_GPa": 0.5, "effective_polar_frequency_11_33_per_cm": [593, 476], "ions'_part_of_the_permittivity_33": {"linear": 8.29, "between fields of ±1 MV/cm": 8.27}, "with_the_ions_clamped": {"e33_C_per_m2": -0.51, "C33_GPa": 360}, "ions'_part_of_e33_C_per_m2": {"linear": 3.05, "between strains of ±0.5%": 3.06}}}}, "changes": {"from": "AlN with Sc on 33.3% of the cation sites, stress-free", "the wurtzite phase's static permittivity along c": {"r²SCAN+rVV10": 0.66, "r²SCAN": 0.74, "PBEsol": 0.65, "LDA": 0.56, "HSE06": 0.62, "methods_agree_on_the_sign": "yes"}, "the wurtzite phase's e33, in C/m²": {"r²SCAN+rVV10": 0.02, "r²SCAN": 0.06, "PBEsol": -0.01, "LDA": -0.05, "HSE06": 0.03, "methods_agree_on_the_sign": "no"}, "the wurtzite phase's d33 with its plane clamped, in pm/V": {"r²SCAN+rVV10": 0.01, "r²SCAN": 0.32, "PBEsol": -0.29, "LDA": -0.83, "HSE06": 0.13, "methods_agree_on_the_sign": "no"}, "the wurtzite phase's thickness coupling kt², in %": {"r²SCAN+rVV10": -0.7, "r²SCAN": -0.1, "PBEsol": -1.2, "LDA": -2.2, "HSE06": -0.4, "methods_agree_on_the_sign": "too close to tell"}, "the wurtzite phase's C33, in GPa": {"r²SCAN+rVV10": 2, "r²SCAN": -1, "PBEsol": 3, "LDA": 7, "HSE06": 0, "methods_agree_on_the_sign": "too close to tell"}}, "r²SCAN+rVV10_structure_of_the_wurtzite_phase": {"cell_A": [[9.836, 0.0, 0.0], [0.0, 11.358, 0.0], [0.0, 0.0, 10.03]], "fractional_positions": {"Al": "0.9981 0.0128 0.0028; 0.1676 0.2418 0.0002; 0.9968 0.1598 0.2516; 0.9936 0.0058 0.5017; 0.1538 0.2532 0.5030; 0.9949 0.1697 0.7523; 0.1677 0.4083 0.7567; 0.1614 0.9292 0.2533; 0.9926 0.4904 0.5268; 0.9943 0.6655 0.7416; 0.1607 0.9279 0.7538; 0.3349 0.1703 0.2625; 0.5065 0.4110 0.2589; 0.5107 0.2501 0.4995; 0.3399 0.4938 0.0083; 0.5019 0.7475 0.9977; 0.5088 0.9217 0.2597; 0.5136 0.7509 0.5042; 0.5047 0.9120 0.7441; 0.8309 0.2446 0.9993; 0.6672 0.1626 0.2589; 0.6733 0.9990 0.5040; 0.8333 0.2482 0.5051; 0.6734 0.1635 0.7472; 0.8269 0.4092 0.7538; 0.6592 0.4970 0.9991; 0.8299 0.9263 0.2557; 0.6786 0.5027 0.5050; 0.8269 0.7534 0.5237; 0.6692 0.6663 0.7543; 0.8380 0.9269 0.7490", "Sc": "0.1629 0.4022 0.2392; 0.9966 0.4884 0.9724; 0.1647 0.7594 0.9783; 0.1658 0.7579 0.5187; 0.3346 0.9984 0.0079; 0.5022 0.2529 0.0007; 0.3357 0.9995 0.4815; 0.3315 0.1636 0.7344; 0.5057 0.4168 0.7387; 0.3388 0.6760 0.2352; 0.3309 0.4964 0.4848; 0.3405 0.6638 0.7522; 0.6682 0.9994 0.9965; 0.8268 0.4038 0.2463; 0.8281 0.7590 0.9765; 0.6626 0.6717 0.2421", "La": "0.9950 0.6694 0.2606", "N": "0.9955 0.0019 0.1949; 0.1665 0.2252 0.1911; 0.9944 0.1673 0.4427; 0.1433 0.4132 0.4482; 0.9993 0.0077 0.6905; 0.1488 0.2531 0.6913; 0.9987 0.1744 0.9431; 0.1867 0.4034 0.9497; 0.9939 0.4828 0.1759; 0.1766 0.7774 0.1865; 0.9876 0.6583 0.5073; 0.1467 0.9247 0.4403; 0.9982 0.4902 0.7212; 0.1592 0.7600 0.7268; 0.9960 0.6639 0.9382; 0.1542 0.9391 0.9395; 0.3390 0.0053 0.2285; 0.5023 0.2468 0.2133; 0.3310 0.1868 0.4557; 0.5214 0.4132 0.4517; 0.3339 0.9832 0.6917; 0.5164 0.2413 0.6887; 0.3282 0.1677 0.9420; 0.4982 0.4251 0.9442; 0.3453 0.4898 0.2056; 0.5028 0.7718 0.1843; 0.3456 0.6786 0.4527; 0.5211 0.9102 0.4471; 0.3187 0.4916 0.6907; 0.5175 0.7512 0.6916; 0.3433 0.6564 0.9637; 0.4993 0.9022 0.9318; 0.6654 0.0051 0.2070; 0.8307 0.2290 0.1896; 0.6719 0.1634 0.4488; 0.8351 0.4134 0.4588; 0.6697 0.9999 0.6954; 0.8329 0.2476 0.6941; 0.6748 0.1694 0.9346; 0.8096 0.4037 0.9428; 0.6547 0.4937 0.1884; 0.8179 0.7765 0.1821; 0.6760 0.6669 0.4534; 0.8357 0.9151 0.4507; 0.6845 0.5090 0.6930; 0.8288 0.7586 0.7152; 0.6536 0.6570 0.9440; 0.8481 0.9356 0.9334"}}, "run_times": ["one phase's search with PET-MAD, and its r²SCAN+rVV10 relaxations in our DFT code, 2 runs (96 atoms): 199 to 259 s each on 8 vCPUs (AMD EPYC).", "r²SCAN+rVV10 relaxations and responses to fields and strains, for 1 phase, in our DFT code (96 atoms): 1,032 s on 16 vCPUs (Intel Xeon).", "the phases relaxed again in r²SCAN, in our DFT code, with steps from PET-MAD (96 atoms): 71 s on 8 vCPUs (AMD EPYC).", "r²SCAN relaxations and responses to fields and strains, for 1 phase, in our DFT code (96 atoms): 640 s on 16 vCPUs (Intel Xeon).", "the phases relaxed again in PBEsol, in our DFT code, with steps from PET-MAD (96 atoms): 51 s on 8 vCPUs (AMD EPYC).", "PBEsol relaxations and responses to fields and strains, for 1 phase, in our DFT code (96 atoms): 403 s on 16 vCPUs (AMD EPYC).", "the phases relaxed again in LDA, in our DFT code, with steps from PET-MAD (96 atoms): 52 s on 8 vCPUs (AMD EPYC).", "LDA relaxations and responses to fields and strains, for 1 phase, in our DFT code (96 atoms): 254 s on 16 vCPUs (AMD EPYC).", "HSE06 relaxations and responses to fields and strains, for 1 phase, in our DFT code (96 atoms): 141 s on one H200."]}